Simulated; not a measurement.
{"formula": "CaYNi", "space_group": "Cmcm", "property": "Bader charges", "method": {"name": "r²SCAN, with Bader's analysis of the density", "program": "our DFT code", "known_error": "In our tests on over 100 crystals, our DFT code's and VASP's mean charges of an element differed by 0.01 e in the median, and by about 0.3 e at most, in perchlorates, where our DFT code's match a calculation with all the electrons."}, "notes": ["A Bader charge is not an oxidation state: in a salt it's usually smaller, and in an alloy it also counts how the atoms share the space.", "Our own script averages the atoms' charges, and gives any maximum of the density on a bond between two like atoms of a non-metal or metalloid to those atoms.", "Electrons between the atoms, as in an electride, count as an atom's unless the density has a maximum there."], "values": {"mean_charges_e": {"Ca": 1.01, "Y": 0.6, "Ni": -1.62}, "mean_basin_volumes_Å3": {"Ca": 22.7, "Y": 33.1, "Ni": 25.9}}, "structure": {"cell": {"a": 3.797, "b": 21.712, "c": 3.962}, "sites": [["Ca", "4c", 0, 0.1849, 0.25], ["Y", "4c", 0, 0.4327, 0.25], ["Ni", "4c", 0, 0.034, 0.25]], "relaxed_in": "r²SCAN", "starting_structure": "a calculated one from the Alexandria database"}, "ground_state": {"method": "r²SCAN", "program": "our DFT code", "energy_above_hull_meV_per_atom": 26, "magnetic_order": "none"}, "run_times": {"this_property": ["Our DFT code, r²SCAN single point with Bader charges (6 atoms, 640 k-points): 31 s on 4 vCPUs (AMD EPYC)."]}}